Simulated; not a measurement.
{"formula": "Zr3Cu2Zn3", "space_group": "P-62m", "property": "relaxed structure and formation energy", "method": {"name": "r²SCAN", "program": "dft", "known_error": "On alloys and other crystals with few anions or none in our tests, it missed measured formation enthalpies by 0.05 eV per atom and volumes by 1.5% on average. Its competing phases and elements may have used any of our builds. Put on one zero, their energies agreed within 0.13 meV per atom in nine of ten, but about one magnetic run in fifty ended in another state."}, "notes": ["A learned potential took the relaxation's first steps, and DFT finished it. No distortion of lower symmetry was looked for, except any that an order of spins or orbitals brings, so the crystal may be unstable against one.", "The hull is built from a list of measured and predicted phases of these elements, in the same method. Most of those were relaxed by a learned potential and then loosely by DFT, which in a few left the potential's cell as it was.", "In our tests the cohesive energies of 22 transition metals missed by 0.4 eV per atom on average, and a compound carries its elements' errors in proportion.", "The states at the Fermi level are averaged over about 0.1 eV.", "The formation energy is relative to ω-Zr (lower in r²SCAN than its usual form), fcc Cu and hcp Zn.", "Our list of phases has no other structure of this formula, so none was compared."], "structure": {"cell": {"a": 6.636, "c": 3.606}, "sites": [["Zr", "3f", 0.3964, 0, 0], ["Cu", "2d", "1/3", "2/3", 0.5], ["Zn", "3g", 0.7641, 0, 0.5]], "relaxed_in": "r²SCAN", "before_relaxation": {"source": "a calculated one from the Alexandria database", "space_group": "P-62m", "cell": {"a": 6.707, "c": 3.618}, "sites": [["Zr", "3f", 0.3971, 0, 0], ["Cu", "2d", "1/3", "2/3", 0.5], ["Zn", "3g", 0.7642, 0, 0.5]]}}, "values": {"formation_energy_eV_per_atom": -0.195, "energy_above_hull_meV_per_atom": 102, "cohesive_energy_eV_per_atom": 3.85, "band_gap_eV": 0.0, "states_at_fermi_level_per_eV_per_atom": 0.94, "unenhanced_sommerfeld_coefficient_mJ_per_K2_per_mol_of_atoms": 2.22, "density_g_per_cm3": 7.21, "volume_Å3_per_atom": 17.19, "magnetic_order": "none", "dimensions_of_bonding": 3, "is_polar": false, "nearest_neighbours_Å": {"Cu–Zn": 2.6, "Zr–Cu": 2.72}, "neighbours": {"Zr": "4 Cu at 2.72 Å, 6 Zn (4 at 2.92 and 2 at 3.03 Å) and 6 Zr (4 at 3.53 and 2 at 3.61 Å)", "Cu": "3 Zn at 2.60 Å and 6 Zr at 2.72 Å", "Zn": "2 Cu at 2.60 Å, 2 Zn at 2.71 Å and 6 Zr (4 at 2.92 and 2 at 3.03 Å)"}, "shortest_distances_of_other_pairs_Å": {"Cu–Cu": 3.61}, "lowest_mixture_of_other_formulas": [{"formula": "Zr3Cu2Zn4", "space_group": "P-6", "share_of_atoms": 0.656, "formation_energy_eV_per_atom": -0.321, "structure_is_from": "our own calculations"}, {"formula": "Zr7Cu10", "space_group": "Cmce", "share_of_atoms": 0.177, "formation_energy_eV_per_atom": -0.183, "structure_is_from": "the Materials Project"}, {"formula": "ZrZn", "space_group": "Pm-3m", "share_of_atoms": 0.167, "formation_energy_eV_per_atom": -0.322, "structure_is_from": "the Materials Project"}], "energy_above_that_mixture_meV_per_atom": 102}, "notes_on_the_results": {"notes": ["No lower state came from starting with parallel or opposed spins. The first, coarse run had moments, which died in the relaxation."]}, "run_times": {"relaxation_and_ground_state": ["The learned potential PET-MAD, first guess at the structure, which DFT may not use (8 atoms): 12 s on 4 vCPUs (AMD EPYC).", "r²SCAN single point, 11 runs: from 12 s (8 atoms, 270 k-points, light settings) to 70 s (8 atoms, 270 k-points, spin-polarised, light settings) on 4 vCPUs (Intel Xeon), summing to 6.3 min.", "r²SCAN single point, 6 runs (16 atoms, 180 k-points, spin-polarised, light settings): 12 to 35 s each on 16 vCPUs, summing to 1.9 min.", "r²SCAN relaxation, 2 runs (8 atoms, 360 k-points, spin-polarised, 9 steps): 18 to 26 s each on 16 vCPUs (AMD EPYC).", "r²SCAN single point with band energies (8 atoms, 396 k-points, bands at 148 k-points): 34 s on 4 vCPUs (Intel Xeon).", "Together these used 71 vCPU-minutes."]}}